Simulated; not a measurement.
{"formula": "V5Mo4Au", "space_group": "P4/mmm", "property": "magnetic ground state among collinear orders", "method": {"name": "r²SCAN", "program": "dft", "known_error": "On metals of V to Ni other than oxides and halides in our tests, it told rightly whether a magnet has a net moment or is an antiferromagnet in 82 of 96, made strong magnets' net moments 14% too large on average, and gave moments to 13 of 22 that have no magnetic order. Its competing phases and elements may have used any of our builds. Put on one zero, their energies agreed within 0.13 meV per atom in nine of ten, but about one magnetic run in fifty ended in another state."}, "notes": ["The moments are spins alone, and a site's is that within a sphere whose radius is about 0.4 of its atom's shortest bond.", "A label such as V1 counts that element's sites, in the structure's order.", "The values with spin–orbit coupling rest on a further run, with no atom moved and the spins started along c. All the others leave it out.", "The polarisation is averaged over about 0.1 eV.", "Moments that are too large can reverse the polarisation's sign, as they do in iron.", "In our tests r²SCAN made most magnetic metals' net moments too large, a few by over half. A weak moment can be several times too large, and even a large one may not be real."], "caution": "Some of these results are doubtful; see the notes after them.", "structure": {"cell": {"a": 3.09, "c": 15.328}, "sites": [["V", "1a", 0, 0, 0], ["V", "2g", 0, 0, 0.1978], ["V", "2g", 0, 0, 0.3889], ["Mo", "2h", 0.5, 0.5, 0.099], ["Mo", "2h", 0.5, 0.5, 0.2978], ["Au", "1d", 0.5, 0.5, 0.5]], "relaxed_in": "r²SCAN", "starting_structure": "a calculated one from the Alexandria database"}, "values": {"magnetic_order": "ferromagnetic", "kind_of_order_is_decided_in_this_method": false, "net_moment_μB_per_formula_unit": 2.01, "magnetisation_T": 0.16, "site_moments_μB": {"V1": -0.13, "V2": -0.05, "V3": 1.12, "Mo1": 0.09, "Mo2": -0.23, "Au": 0.09}, "spin_polarisation_at_fermi_level_percent": 21, "with_spin_orbit": {"sizes_of_spin_moments_μB": {"V": {"from": 0.04, "to": 1.09}, "Mo": {"from": 0.08, "to": 0.22}}, "net_spin_moment_μB_per_formula_unit": 1.98}, "without_it_on_the_same_k_points": {"sizes_of_spin_moments_μB": {"V": {"from": 0.04, "to": 1.13}, "Mo": {"from": 0.08, "to": 0.23}}, "net_spin_moment_μB_per_formula_unit": 2.06}, "list_of_orders": [{"order": "parallel spins", "energy_meV_per_magnetic_atom": 0}, {"order": "spins opposed in none of the V3–V3 pairs at 3.09 Å, none at 3.41 Å and all at 11.92 Å", "energy_meV_per_magnetic_atom": 0.6}, {"order": "spins opposed in all of the V3–V3 pairs at 3.09 Å, none at 3.41 Å and none at 11.92 Å", "energy_meV_per_magnetic_atom": 24}, {"order": "spins opposed in all of the V3–V3 pairs at 3.09 Å, none at 3.41 Å and all at 11.92 Å", "energy_meV_per_magnetic_atom": 24}]}, "ground_state": {"method": "r²SCAN", "program": "dft", "energy_above_hull_meV_per_atom": 34}, "notes_on_the_results": {"notes": ["By their coarse meshes of k-points, the list's energies can be several meV off.", "The magnetic order is undecided, since the lowest states are too close to rank with confidence. One of them has opposed spins and no net moment, and the values are for another.", "This is the lowest state found from 14 collinear starts. The list's distances and energies, per magnetic atom, are from rougher runs with fewer k-points, on the structure relaxed from parallel spins. With the full k-points, and relaxed only where that promised a gain, the best other state lies 1.4 meV per magnetic atom higher. The list leaves out further states, from +34 up. The atoms that count as magnetic here are 2/5 of the V."]}}